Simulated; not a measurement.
{"formula": "GaAlBi", "space_group": "P-1", "property": "orbital make-up of the electronic states", "method": {"name": "r²SCAN, with Löwdin's projections of the states", "program": "our DFT code", "known_error": "In our tests on 61 crystals, our DFT code and VASP agreed within 0.05 eV on a centre and 1 point on a share nine times in ten, but another choice of orbitals often changes a share by 10 to 60% of itself, and typically moves a centre by 0.1 eV, or by 0.3 for an early metal's d and 0.7 for a metal's p."}, "notes": ["Our DFT code projects the states on free atoms' orbitals, made orthogonal by Löwdin's method, and our own script averages over energy, so counts and shares are approximate.", "A shell's centre is the mean energy of the middle 80% of its filled states, over all its element's atoms, and its marks are the means around their 10% and 90% points. Its count includes its share of the bonds, so a formally empty shell has one too.", "Energies are from the Fermi level, and states are counted down to −17 eV. A shell may have gaps between its marks, so its centre is a mean and needn't be a level. Weight in a distant band can pull a mark far out, and the centre too.", "Densities of states are of both spins, and are converged to about 5%, except beside narrow peaks and in dips. Those at the Fermi level are averaged over about 0.1 eV, so beside a steep edge they take in its tail.", "The rest of the states lies in shells that aren't named, such as most elements' outer s, or in no orbital, as between the atoms.", "These states are calculated without spin–orbit coupling, which would split Bi 6p."], "structure": {"cell": {"a": 4.842, "b": 4.729, "c": 6.748, "alpha": 87.86, "beta": 67.92, "gamma": 88.48}, "sites": [["Ga", "2i", 0.1981, 0.38, 0.0947], ["Al", "2i", 0.3001, 0.8878, 0.9044], ["Bi", "2i", 0.2814, 0.7431, 0.4787]], "relaxed_in": "r²SCAN", "starting_structure": "a calculated one from the Alexandria database"}, "values": {"filled_shells": {"Ga 4s": {"electrons_per_atom": 1.2, "centre_eV": -6.02, "lower_mark_eV": -9.6, "upper_mark_eV": -1.4}, "Ga 4p": {"electrons_per_atom": 2.0, "centre_eV": -3.85, "lower_mark_eV": null, "upper_mark_eV": -0.8}, "Al 3p": {"electrons_per_atom": 1.9, "centre_eV": null, "lower_mark_eV": null, "upper_mark_eV": -0.9}, "Bi 6s": {"electrons_per_atom": 1.8, "centre_eV": -10.76, "lower_mark_eV": -12.6, "upper_mark_eV": -4.7}, "Bi 6p": {"electrons_per_atom": 3.0, "centre_eV": -2.8, "lower_mark_eV": -6.6, "upper_mark_eV": -0.7}}, "states_at_the_fermi_level_per_eV_per_atom": 0.37, "mean_states_per_eV_per_atom_in_ranges_from_the_fermi_level": {"−1.5 to 0 eV": 0.41, "−0.3 to 0 eV": 0.4, "0 to 0.3 eV": 0.43, "0 to 1.5 eV": 0.42}, "shares_at_the_fermi_level_percent": {"Bi 6p": 31, "Ga 4p": 23, "Al 3p": 21, "Ga 4s": 10, "Bi 6s": 5, "the rest": 11}, "states_at_the_fermi_level_per_eV_per_atom_of_its_element": {"Ga 4s": 0.11, "Ga 4p": 0.26, "Al 3p": 0.23, "Bi 6s": 0.052, "Bi 6p": 0.35}}, "ground_state": {"method": "r²SCAN", "program": "our DFT code", "energy_above_hull_meV_per_atom": 157, "magnetic_order": "none"}, "notes_on_the_results": {"notes": ["Part of Al 3p lies far down, among the s bands, which pull its lower mark down to −10.0 eV, and can pull its centre too, which comes out at −4.26 eV, so neither is given as a value.", "Part of Ga 4p lies far down, among the s bands, which pull its lower mark down to −9.3 eV, so that isn't given as a value.", "Within 1.5 eV of the Fermi level the density of states, per eV and atom and averaged over about 0.1 eV, is highest (0.51) at −1.30 eV. Within 1.5 eV of the Fermi level it is lowest (0.35) at −0.40 eV."]}, "run_times": {"this_property": ["Our DFT code, r²SCAN single point with density of states (6 atoms, 384 k-points, 2,310-point k-mesh for the density of states): 70 s on 16 vCPUs (Intel Xeon)."]}}